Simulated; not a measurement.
{"conductor": "Ag (fcc)", "boundary": "Σ7 (321)[-111] symmetric tilt boundary", "disorientation_deg": 38.2, "series": ["The resistance of grain boundaries in Ag (fcc): symmetric tilt about [-111]", "The resistance of grain boundaries in Ag (fcc): symmetric tilt about [11-2]", "The resistance of the Σ7 (321)[-111] symmetric tilt boundary in cubic conductors"], "method": "Landauer transmission at zero bias between two semi-infinite perfect crystals, from plane-wave PAW DFT in our DFT code, in r²SCAN, PBEsol and LAK (the meta-GGA of Lebeda, Aschebrock and Kümmel), all on one structure. The junction's potential comes from a slab of 86 atoms, with about 15 Å or more of each crystal, k-points that span 38 Å or more, a Gaussian smearing of 0.1 eV and no search for lower electronic states. Each crystal's potential comes from a bulk run of its own. The plane waves fade out smoothly around 420 eV in r²SCAN, 330 eV in PBEsol and 570 eV in LAK. The conductance per area, G, is averaged over the electrons' energies at 300 K, with the atoms at rest, and is summed over 2,116 inequivalent k-points in r²SCAN, which the program refined. With G₁ and G₂ the perfect crystals' ballistic conductances, the specific resistance is 1/G − (1/G₁ + 1/G₂)/2, a formula that takes the arriving electrons' directions to be randomised. 1 fΩ m² is 10⁻¹⁵ Ω m². In r²SCAN, PBEsol and LAK we left out the program's second self-consistent run, at 300 K and on refined k-points.", "structure_found_by": "The clean boundary is flat, ordered and at 0 K. 2,340 trials on interatomic potentials, ranked by the learned potential PET-MAD, proposed its forms. r²SCAN relaxed the best in a periodic bicrystal, whose boundaries are about 12 Å apart, and this is the lowest that ended soundly, or the simplest that ties with it. It was then set between two perfect crystals at r²SCAN's lattice, which were held at the offset of that bicrystal's grains, and r²SCAN relaxed the 18 Å between them again, in a slab with about 7 Å or more of each.", "tests": "On 15 ordered grain boundaries in 11 conductors, 25 Å of each crystal in the slab changed the resistance by at most 0.5%. Relaxing a region about 10 Å thicker around each of those boundaries changed its resistance by at most 2%. As a second code, SIESTA with TBtrans repeated 200 of our smaller ordered boundaries in PBEsol, on the same structures and by the same formula. Of those, 95 had a guest, and 183 were drawn at random. It gave no result on 2 more. Our DFT code's whole resistance differed from SIESTA's by a median 1.3%, and by at most 20%.", "lab_check": "This method missed its lab check. As a share of what measured polycrystals show for each boundary crossed, which is itself uncertain by up to twofold, the median resistance of clean coincidence boundaries was about 90% in Al, 20% in Cu and 20% in Ni. Against less certain measurements it was about 50% in Au and 80% in Mo. Aluminium's coherent twin resisted 9 times as much as in its one measurement, in each of two programs. Earlier studies by this method missed too, as real boundaries in bulk metals resisted more than the calculated ones.", "results": {"r²SCAN": {"specific_resistance_fOhm_m2": 0.172, "conductance_per_fOhm_m2": 0.7679, "perfect_crystal's_ballistic_conductance_per_fOhm_m2": 0.885, "percent_of_channels_reflected": 13.2, "program's_estimate_of_the_k_sum's_error_in_the_conductance_percent": 0.2}, "PBEsol": {"specific_resistance_fOhm_m2": 0.186, "conductance_per_fOhm_m2": 0.7568, "perfect_crystal's_ballistic_conductance_per_fOhm_m2": 0.881, "percent_of_channels_reflected": 14.1, "program's_estimate_of_the_k_sum's_error_in_the_conductance_percent": 0.4}, "LAK": {"specific_resistance_fOhm_m2": 0.165, "conductance_per_fOhm_m2": 0.7723, "perfect_crystal's_ballistic_conductance_per_fOhm_m2": 0.885, "percent_of_channels_reflected": 12.8, "program's_estimate_of_the_k_sum's_error_in_the_conductance_percent": 0.2}}, "range_across_methods_as_percent_of_their_mean": 11.8, "resistivity_that_one_such_boundary_across_a_line_every_10_nm_would_add_uOhm_cm": {"r²SCAN": 1.72, "PBEsol": 1.86, "LAK": 1.65}, "copper_calculated_likewise": {"boundary": "Σ7 (321)[-111] symmetric tilt boundary", "specific_resistance_fOhm_m2": {"r²SCAN": 0.158, "PBEsol": 0.157, "LAK": 0.163}, "this_boundary's_over_that": {"r²SCAN": 1.1, "PBEsol": 1.2, "LAK": 1.0}}, "the_boundary": {"about": "In r²SCAN, for the clean boundary in the periodic bicrystal. A bond joins atoms within 3.5 Å. An atom is disturbed if its neighbours lie, as a root mean square, over a tenth of the shortest bond from their places in either grain.", "lattice_constants_A": [4.105, 4.105, 4.105], "energy_J_m2": 0.533, "excess_volume_A3_per_A2": 0.3, "repeat's_area_A2": 31.5, "the_boundary's_plane_is": "no mirror or glide plane", "disturbed_atoms_per_nm2": 31.7, "net_bonds_missing_per_nm2": 15.9, "shortest_distances_A": {"bicrystal": {"Ag–Ag": 2.69}, "bulk": {"Ag–Ag": 2.9}}}, "its_electrons": {"method": "r²SCAN", "percent_reflected_at_0.15_eV_below_the_Fermi_level_at_it_and_0.15_eV_above": [12, 13, 14], "least_and_most_Bader_charge_e": {"between_the_crystals": {"Ag": [-0.04, 0.02]}, "in_the_lower_crystal": {"Ag": 0.0}}}, "structure": {"repeat_in_the_plane_A": [[4.7401, 4.434, 0.0], [-2.3701, 4.434, 0.0]], "lower_crystal": {"fills_the_heights_below_A": 3.338, "vectors_A": [[-2.3701, 4.434, 0.0], [-4.7401, -4.434, 0.0], [0.0, -2.8504, 0.5486]], "atoms_A": [["Ag", -0.376, 2.926, 6.355]]}, "atoms_between_A": [["Ag", -0.376, 3.876, 3.614], ["Ag", -0.374, 1.024, 4.161], ["Ag", 1.994, 7.037, 4.704], ["Ag", 1.993, 4.194, 5.255], ["Ag", -0.374, 5.773, 5.82], ["Ag", -0.379, 2.924, 6.355], ["Ag", 4.374, 4.497, 6.886], ["Ag", 1.977, 6.08, 7.474], ["Ag", 1.988, 3.269, 7.983], ["Ag", -0.356, 4.817, 8.595], ["Ag", -0.403, 1.934, 9.048], ["Ag", 1.979, 7.974, 9.624], ["Ag", 2.005, 5.214, 10.424], ["Ag", 2.003, 2.39, 10.641], ["Ag", -0.418, 3.681, 11.27], ["Ag", -0.178, 0.958, 11.738], ["Ag", 0.413, 5.633, 12.931], ["Ag", 2.661, 3.983, 13.147], ["Ag", 2.828, 6.955, 13.542], ["Ag", 0.367, 0.845, 14.412], ["Ag", 0.361, 3.653, 14.886], ["Ag", 0.386, 6.614, 15.486], ["Ag", 2.721, 5.018, 15.905], ["Ag", 2.748, 7.821, 16.519], ["Ag", 0.368, 1.808, 17.108], ["Ag", 0.382, 4.669, 17.618], ["Ag", 2.748, 3.106, 18.176], ["Ag", 2.74, 5.938, 18.712], ["Ag", -1.991, 4.352, 19.275], ["Ag", 0.377, 2.775, 19.831], ["Ag", 0.376, 5.626, 20.362], ["Ag", 2.747, 4.044, 20.917]], "upper_crystal": {"fills_the_heights_above_A": 21.192, "vectors_A": [[2.3701, -4.434, 0.0], [4.7401, 4.434, 0.0], [0.0, 2.8504, 0.5486]], "atoms_A": [["Ag", 2.746, 5.942, 18.723]]}}, "run_times": ["r²SCAN relaxation between two leads, in our DFT code (58 atoms): 168 s on 32 vCPUs (AMD EPYC).", "r²SCAN transmission in our DFT code (86 atoms): 2,443 s on 32 vCPUs (AMD EPYC 9755).", "PBEsol transmission in our DFT code (86 atoms): 2,305 s on 32 vCPUs (AMD EPYC 9755).", "LAK transmission in our DFT code (86 atoms): 1,960 s on 32 vCPUs (AMD EPYC)."]}